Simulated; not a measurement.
{"formula": "BaSr2In6", "space_group": "P6/mmm", "property": "Bader charges", "method": {"name": "r²SCAN, with Bader's analysis of the density", "program": "our DFT code", "known_error": "In our tests on over 100 crystals, our DFT code's and VASP's mean charges of an element differed by 0.01 e in the median, and by about 0.3 e at most, in perchlorates, where our DFT code's match a calculation with all the electrons."}, "notes": ["A Bader charge is not an oxidation state: in a salt it's usually smaller, and in an alloy it also counts how the atoms share the space.", "Our own script averages the atoms' charges, and gives any maximum of the density on a bond between two like atoms of a non-metal or metalloid to those atoms.", "Electrons between the atoms, as in an electride, count as an atom's unless the density has a maximum there."], "structure": {"cell": {"a": 8.439, "c": 4.916}, "sites": [["Ba", "1a", 0, 0, 0], ["Sr", "2c", "1/3", "2/3", 0], ["In", "6k", 0.3353, 0, 0.5]], "relaxed_in": "r²SCAN", "starting_structure": "a calculated one from the Alexandria database"}, "values": {"mean_charges_e": {"Ba": 1.25, "Sr": 1.41, "In": -0.68}, "mean_basin_volumes_Å3": {"Ba": 30.4, "Sr": 23.2, "In": 37.7}}, "ground_state": {"method": "r²SCAN", "program": "our DFT code", "energy_above_hull_meV_per_atom": 77, "magnetic_order": "none"}, "run_times": {"this_property": ["Our DFT code, r²SCAN single point with Bader charges (9 atoms, 360 k-points): 33 s on 4 vCPUs (Intel Xeon)."]}}